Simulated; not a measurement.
{"reaction": "TiCl3(NHiPr) → TiCl3(NH2) + propene", "what": "Loss of an alkene from NHiPr in trichloro(isopropylamido)titanium, in the gas", "ligands": {"NHiPr": "isopropylamido", "NH2": "amido"}, "about": "Each species is calculated as one uncharged molecule in vacuum, in its lowest form found, whatever its form in a real solid, liquid or vapour. Molecules are chosen to fill series, and some have never been made.", "series": ["Loss of an alkene from NHiPr in MCl3(NHiPr), in the gas", "Loss of an alkene from X in TiCl3X, in the gas"], "method": {"program": "The DFT code, in Gaussian basis sets, with all electrons and scalar relativity (X2C).", "structures": "Shapes, conformers and spins were searched with the learned potential OrbMol-v2. The lowest few of each spin were then relaxed in PBE0-D3(BJ), which also gave the harmonic vibrations. That used x2c-TZVPPall on C and H, and the energies' basis on other atoms.", "energies": "Single points on those structures, each with a search for lower electronic states, in x2c-TZVPPall (quadruple zeta from K on) with added diffuse functions, and with no counterpoise correction. Open shells are unrestricted, and so is a singlet where that lowers it. Each species has the spin that is lowest in ωB97M-V, which is the main method. ωB97M(2) is a double hybrid.", "CCSD(T)": "On restricted Hartree–Fock orbitals, in x2c-TZVPPall, plus MP2's change on going to x2c-QZVPPall with added diffuse functions. Hf to Hg instead have cc-pwCVTZ-PP and cc-pwCVQZ-PP, with core potentials. The valence is correlated, with any shells just under it, and the rest is frozen. It isn't extrapolated to a complete basis.", "thermal_terms": "An ideal gas at 1 bar, of rigid rotors with PBE0-D3(BJ)'s unscaled harmonic vibrations. The entropy of modes under about 100 cm⁻¹ is damped by Grimme's formula. Only one conformer counts, so entropies and free energies of floppy molecules are rough. All the methods share these terms, and the spin–orbit shift.", "charges_and_bond_orders": "Intrinsic charges and spin populations come from the DFT code's own form of intrinsic atomic orbitals, and bond orders are Wiberg–Mayer indices in similar orbitals.", "spin_orbit_coupling": "Only degenerate radicals' first-order lowering is counted, from their PBE0 orbitals, or for a free atom from the DFT code's built-in PBE atom."}, "check_against_measurements": "This kind of step is unchecked, as the check had no such case. On 16 measured enthalpies of reductive elimination (of H2, CH4, SiH4 or a halogen, mostly from groups 13 and 14), ωB97M-V is off by a mean of 11 kJ/mol (3.7%), and passes the marks that were set beforehand.", "check_of_the_search": "Of 139 random reactions that were searched again, with 2.5 times the effort and other random starts, 0 of 263 species and 2 of 32 saddles came out over 4 kJ/mol lower. The largest fall in a barrier was 41 kJ/mol (13%). The reaction enthalpies moved by a mean of 0.1 kJ/mol (0.04%). That leaves out 1 whose repeat hadn't ended.", "products_less_reactants": {"enthalpy_at_298_K_kJ_per_mol": {"ωB97M-V": 84.6, "PBE0-D3(BJ)": 97.1, "r²SCAN-D4": 88.8, "ωB97M(2)": 93.3, "CCSD(T)": 90.5}, "agreement": "The 5 values agree on its sign. They span 12 kJ/mol, or 15% of ωB97M-V's.", "its_parts_kJ_per_mol": {"ωB97M-V electronic energy": 97.2, "spin–orbit shift": 0.0, "PBE0-D3(BJ) zero-point energy": -15.7, "heating to 298 K": 3.2}, "PBE0-D3(BJ)_entropy_at_298_K_J_per_mol_K": 187, "ωB97M-V_Gibbs_energy_at_1_bar_kJ_per_mol": {"298 K": 29, "500 K": -11, "700 K": -52}, "D3(BJ)_dispersion's_part_of_PBE0's_value_kJ_per_mol": 15.4}, "barrier": {"path": "One step, in the reactant's spin, in which a hydrogen moves from the alkyl group's second carbon to the ligand's donor atom, whose bond to that group breaks. No other mechanism was searched, and one may be faster.", "search": "It's the lowest found in 16 tries with the learned potential OrbMol-v2, refined in PBE0-D3(BJ). It was followed downhill to both sides in PBE0-D3(BJ) too.", "check_against_measurements": "This kind of step is unchecked, as the check had no such case. A check on 9 measured activation energies (of β-hydride elimination from alkyls of B, Al and Ga, and of the decay of SiH4, Si2H6 and GeH4) missed its marks, as only 5 gave a saddle in PBE0. With ωB97M-V added for such saddles, 9 of the same cases give one, and ωB97M-V is off by a mean of 10 kJ/mol (6.3%), and most on Si2H6, whose saddle lies under its products. Its changes between like molecules are 83% off, and too few are clear for a verdict.", "from_the_separate_reactants_to_the_saddle_without_tunnelling": {"enthalpy_at_298_K_kJ_per_mol": {"ωB97M-V": 267.3, "PBE0-D3(BJ)": 267.1, "r²SCAN-D4": 253.1, "ωB97M(2)": 266.3, "CCSD(T)": 271.9}, "agreement": "The 5 values agree on its sign. They span 19 kJ/mol, or 7% of ωB97M-V's.", "its_parts_kJ_per_mol": {"ωB97M-V electronic energy": 289.6, "spin–orbit shift": 0.0, "PBE0-D3(BJ) zero-point energy": -23.8, "heating to 298 K": 1.5}, "PBE0-D3(BJ)_entropy_at_298_K_J_per_mol_K": 13, "ωB97M-V_Gibbs_energy_at_1_bar_kJ_per_mol": {"298 K": 263, "500 K": 260, "700 K": 256}, "D3(BJ)_dispersion's_part_of_PBE0's_value_kJ_per_mol": -3.3}, "saddle_in_PBE0-D3(BJ)": {"imaginary_wavenumber_cm⁻¹": 1069, "breaking": [{"bond": "C–H", "length_Å": 1.209, "order": 0.57}, {"bond": "N–C", "length_Å": 2.491, "order": 0.18}], "forming": [{"bond": "N–H", "length_Å": 1.696, "order": 0.17}], "moving_hydrogen's_intrinsic_charge_e": 0.31, "centre's_intrinsic_charge_e": 1.19, "atoms_Å": "Ti 0.000 0.000 0.000; Cl 1.268 -0.694 -1.707; Cl -1.227 -1.727 0.758; Cl -1.222 1.763 -0.537; C 2.279 -2.532 1.272; C 2.231 -1.551 2.351; C 1.234 -1.494 3.335; N 1.075 0.396 1.312; H 2.595 -2.088 0.327; H 3.061 -3.248 1.568; H 1.341 -3.070 1.152; H 3.056 -0.850 2.414; H 1.471 -0.989 4.266; H 0.519 -2.307 3.381; H 0.769 -0.633 2.625; H 1.550 1.199 1.708"}}, "rates": {"method": "Transition-state theory for this one path, with no tunnelling or recrossing. It's capped where the step or its reverse would outrun the collisions of hard spheres 5 Å across. It's the forward rate alone, in the high-pressure limit, so a small molecule at a reactor's pressure can be far slower, and a surface far faster. The rates aren't checked against measurements, and an error of 10 kJ/mol changes one 8-fold at 300 °C. The methods share their entropies, whose error can be tenfold too, and isn't in the spread.", "200 °C": {"log10_of_the_rate_per_s": {"ωB97M-V": -15.8, "PBE0-D3(BJ)": -15.7, "r²SCAN-D4": -14.2, "ωB97M(2)": -15.6, "CCSD(T)": -16.3}, "spread_across_methods_in_powers_of_ten": 2.1, "in_ωB97M-V": {"set_by": "the saddle", "ΔH_kJ_per_mol": 269, "log10_of_the_prefactor_of_exp(−ΔH/RT)_per_s": 13.9}}, "300 °C": {"log10_of_the_rate_per_s": {"ωB97M-V": -10.5, "PBE0-D3(BJ)": -10.5, "r²SCAN-D4": -9.2, "ωB97M(2)": -10.4, "CCSD(T)": -10.9}, "spread_across_methods_in_powers_of_ten": 1.7, "in_ωB97M-V": {"set_by": "the saddle", "ΔH_kJ_per_mol": 269, "log10_of_the_prefactor_of_exp(−ΔH/RT)_per_s": 14.1}}, "400 °C": {"log10_of_the_rate_per_s": {"ωB97M-V": -6.7, "PBE0-D3(BJ)": -6.7, "r²SCAN-D4": -5.6, "ωB97M(2)": -6.7, "CCSD(T)": -7.1}, "spread_across_methods_in_powers_of_ten": 1.5, "in_ωB97M-V": {"set_by": "the saddle", "ΔH_kJ_per_mol": 270, "log10_of_the_prefactor_of_exp(−ΔH/RT)_per_s": 14.2}}}, "species": [{"species": "TiCl3(NHiPr)", "name": "trichloro(isopropylamido)titanium", "formula": "C3H8Cl3NTi", "spin": "singlet", "starts_relaxed": {"by the learned potential": 24, "by DFT, until clearly higher": 3}, "in_PBE0-D3(BJ)": {"bonds_to_the_centre": [{"ligand": "Cl", "count": 1, "distances_Å": {"Ti–Cl": 2.184}, "bond_order": 1.02, "relaxed_force_constant_N_per_m": 248, "ligand's_intrinsic_charge_e": -0.35}, {"ligand": "Cl", "count": 2, "distances_Å": {"Ti–Cl": 2.2}, "bond_order": 0.95, "relaxed_force_constant_N_per_m": 235, "ligand's_intrinsic_charge_e": -0.38}, {"ligand": "NHiPr", "count": 1, "distances_Å": {"Ti–N": 1.823}, "bond_order": 1.24, "relaxed_force_constant_N_per_m": 399, "ligand's_intrinsic_charge_e": -0.12}], "angles_degrees": {"Cl–Ti–Cl": [109, 113], "Cl–Ti–N": [107]}, "centre's_charge_e": {"intrinsic": 1.24, "Bader": 2.08}, "dipole_moment_D": 3.84, "highest_filled_level_eV": -7.91, "orbital_gap_eV": 5.01, "zero_point_energy_kJ_per_mol": 300.3, "entropy_at_298_K_J_per_mol_K": 456, "strongest_harmonic_infrared_bands_[cm⁻¹,km/mol]": [[471, 64], [502, 143], [530, 133], [709, 56], [1100, 103]], "atoms_Å": "Ti 0.000 0.000 0.000; Cl -0.873 0.764 -1.851; Cl 0.251 1.553 1.539; Cl 1.914 -1.042 -0.306; C -0.854 -3.448 1.638; C -0.940 -1.956 1.913; C -2.004 -1.609 2.941; N -1.171 -1.224 0.673; H -0.073 -3.661 0.907; H -0.629 -3.994 2.556; H -1.805 -3.819 1.248; H 0.031 -1.622 2.299; H -1.803 -2.116 3.886; H -2.990 -1.925 2.591; H -2.029 -0.534 3.122; H -2.047 -1.456 0.218"}}, {"species": "TiCl3(NH2)", "name": "amidotrichlorotitanium", "formula": "H2Cl3NTi", "spin": "singlet", "starts_relaxed": {"by the learned potential": 24, "by DFT, until clearly higher": 3}, "in_PBE0-D3(BJ)": {"bonds_to_the_centre": [{"ligand": "Cl", "count": 2, "distances_Å": {"Ti–Cl": 2.182}, "bond_order": 1.03, "relaxed_force_constant_N_per_m": 231, "ligand's_intrinsic_charge_e": -0.34}, {"ligand": "Cl", "count": 1, "distances_Å": {"Ti–Cl": 2.193}, "bond_order": 0.97, "relaxed_force_constant_N_per_m": 244, "ligand's_intrinsic_charge_e": -0.36}, {"ligand": "NH2", "count": 1, "distances_Å": {"Ti–N": 1.839}, "bond_order": 1.21, "relaxed_force_constant_N_per_m": 388, "ligand's_intrinsic_charge_e": -0.2}], "angles_degrees": {"Cl–Ti–Cl": [109, 110, 114], "Cl–Ti–N": [107, 109]}, "centre's_charge_e": {"intrinsic": 1.26, "Bader": 2.1}, "dipole_moment_D": 2.93, "highest_filled_level_eV": -8.51, "orbital_gap_eV": 5.37, "zero_point_energy_kJ_per_mol": 75.2, "entropy_at_298_K_J_per_mol_K": 378, "strongest_harmonic_infrared_bands_[cm⁻¹,km/mol]": [[428, 75], [493, 235], [554, 127], [750, 130], [3556, 120]], "atoms_Å": "Ti 0.000 0.000 0.000; Cl -2.006 0.837 0.186; Cl 1.256 0.304 1.759; Cl 0.991 0.850 -1.761; N -0.191 -1.815 -0.224; H -0.991 -2.255 -0.658; H 0.512 -2.497 0.027"}}, {"species": "propene", "name": "propene", "formula": "C3H6", "smiles": "C=CC", "spin": "singlet"}], "run_times": ["search over shapes, conformers and spins, with the learned potential OrbMol-v2, 3 runs (7 to 16 atoms): 18 to 98 s each on 4 vCPUs (AMD EPYC, Intel Xeon).", "PBE0-D3(BJ) relaxations and vibrations, in the DFT code (16 atoms): 303 s on 8 vCPUs (AMD EPYC).", "single points in four functionals, with PBE0's charges and bond orders, in the DFT code, 2 runs (16 atoms): 155 to 357 s each on 8 vCPUs (AMD EPYC, Intel Xeon).", "PBE0-D3(BJ) relaxations and vibrations, in the DFT code, 2 runs (7 to 9 atoms): 12 to 201 s each on 4 vCPUs (AMD EPYC).", "single points in four functionals, with PBE0's charges and bond orders, in the DFT code, 2 runs (7 to 9 atoms): 27 to 59 s each on 4 vCPUs (AMD EPYC).", "CCSD(T) in a triple-zeta basis, and MP2 in a quadruple-zeta one, in the DFT code, 2 runs (16 atoms): 430 to 438 s each on 16 vCPUs (AMD EPYC).", "CCSD(T) in a triple-zeta basis, and MP2 in a quadruple-zeta one, in the DFT code, 2 runs (7 to 9 atoms): 7 to 32 s each on 8 vCPUs (AMD EPYC).", "search for the saddle point, with the learned potential OrbMol-v2 (16 atoms): 217 s on 4 vCPUs (AMD EPYC).", "PBE0-D3(BJ) saddle search and vibrations, in the DFT code (16 atoms): 753 s on 8 vCPUs (AMD EPYC)."]}